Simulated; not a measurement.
{"formula": "Ta9VO25", "space_group": "I-4", "property": "point defect", "of": {"defect": "interstitial V"}, "method": {"name": "HSE06 supercell at one k-point, with the atoms held where r²SCAN left them after a search in PBEsol, and corrected for its size", "program": "VASP 6.6.1, with our DFT code for the band gap and the permittivities, and pydefect 0.10.1 for the correction", "known_error": "This sort of defect wasn't checked systematically, but donors' levels deeper than 0.1 eV were 0.3 eV from measured ones on average, and anion vacancies' 0.5 eV."}, "notes": ["Charges from +5 to −1 were calculated, in a supercell of 105 atoms whose images lie 11.5 Å apart. There, at one mean-value k-point, away from Γ, VASP relaxed 30 defect structures with PBEsol, and then, with r²SCAN, the best at each charge that the defect held. A relaxation stops, often at its first step in the second functional, once it is predicted to gain under 4 meV more in the first or 8 meV in the second, and that gain is counted. One that runs out of steps may have up to 50 meV left. The size correction (after Kumagai and Oba) uses a static permittivity of 35 to 55 by axis.", "VASP then ran HSE06 on six of the defect's structures and on the perfect cell, with the atoms held. Those are the states that were stable in r²SCAN or might become so, and the hybrid hasn't tested any other charge. The valence-band top is the perfect cell's highest level, moved by r²SCAN's step from its k-point to the true top, and the gap of 4.0 eV is HSE06's by our DFT code. These values leave out spin–orbit coupling, which hardly changes the ground state's gap.", "Only its likeliest places were calculated, so a lower one may have been missed. Only the nearest neighbours are listed, so longer bonds may be left out.", "The remaining notes are on the crystal's structure and ground state.", "In our tests on thirteen oxides of pentavalent V, the gap in r²SCAN was from 13% narrower than the measured one to 30% wider, and more often wider."], "caution": "Some of these results are doubtful; see the notes after them.", "structure": {"cell": {"a": 15.734, "c": 3.828}, "sites": [["Ta", "2a", 0, 0, 0], ["Ta", "8g", 0.1033, 0.2201, 0.9984], ["Ta", "8g", 0.1184, 0.6764, 0.997], ["V", "2c", 0, 0.5, 0.25], ["O", "2b", 0, 0, 0.5], ["O", "8g", 0.0114, 0.7211, 0.9954], ["O", "8g", 0.052, 0.1157, 0], ["O", "8g", 0.0563, 0.4275, 0.4885], ["O", "8g", 0.1128, 0.2524, 0.4975], ["O", "8g", 0.1475, 0.6585, 0.5024], ["O", "8g", 0.1767, 0.7833, 0.0066]], "relaxed_in": "r²SCAN", "starting_structure": "a calculated one from the Materials Project"}, "values": {"host_band_gap_eV": 4.05, "stable_charges": null, "transition_levels": [{"charges": "+5/+4", "above_valence_band_eV": 0.14, "below_conduction_band_eV": 3.91}, {"charges": "+4/+3", "above_valence_band_eV": 1.58, "below_conduction_band_eV": 2.47}, {"charges": "+3/+2", "above_valence_band_eV": 3.36, "below_conduction_band_eV": 0.68}, {"charges": "+2/0", "above_valence_band_eV": null, "below_conduction_band_eV": null}]}, "ground_state": {"method": "r²SCAN", "program": "our DFT code", "energy_above_hull_meV_per_atom": 0, "magnetic_order": "none"}, "notes_on_the_results": {"notes": ["A carrier is widely spread in the hybrid. In so small a cell its exchange with itself and the size correction then make its level too deep, so that isn't settled.", "As the Fermi level rises through the gap, the defect's charge seems to go from +5 to +4, then +3, then +2, then 0. (+5/+4) lies 0.14 eV above the valence-band top and 3.91 eV below the conduction-band bottom. (+4/+3) lies 1.58 eV above the valence-band top and 2.47 eV below the conduction-band bottom. (+3/+2) lies 3.36 eV above the valence-band top and 0.68 eV below the conduction-band bottom. (+2/0) isn't settled, and came out 3.79 eV above the valence-band top and 0.26 eV below the conduction-band bottom. It takes more than one electron at once (negative U), and there the charge +1 lies 0.14 eV higher. No negative state was found to be stable in the gap.", "Counting from the valence-band top, the study from r²SCAN's energies, in the same gap, has (+5/+4) at 0.67 eV; (+4/+3) at 1.91 eV; (+3/+2) at 3.37 eV; (+2/+1) at 3.83 eV; (+1/0) not settled.", "At a charge of +3, with two unpaired electrons and 97% of the atoms' spin on one V, it has 5 O at 1.97 to 2.05 Å. At a charge of +2, with three unpaired electrons and 92% of the atoms' spin on one V, it has 5 O at 2.02 to 2.20 Å. At a charge of +4, with one unpaired electron and 91% of the atoms' spin on one V, it has 5 O at 1.82 to 1.97 Å, and one O atom has moved 0.9 Å towards it. At a charge of +5, it has 5 O at 1.74 to 1.96 Å. At a charge of 0, with one unpaired electron and 55% of the atoms' spin on one V, it has 4 O at 1.93 to 2.04 Å.", "At a charge of 0, HSE06 leaves a force of 2.6 eV/Å, net of any in the perfect cell, on an atom, so that state might gain up to some tenths of an eV by relaxing. At a charge of 0 a carrier has a wide orbital, which in so small a cell gains up to 0.09 eV too much by exchange with itself, so it may be bound that much less.", "Where V has a partly filled d or f shell, its levels are less sure, since its structures and spins are r²SCAN's, and a hybrid too can misplace such a shell. That near the valence-band top, and at so high a charge, (+5/+4) may not lie in the gap at all, given the error of the correction for the cell's size. At a charge of +5 the correction for the cell's size is 1.6 eV. It takes the charge as a point, and hasn't been tested here at so high a charge, so what rests on that state is less sure than usual.", "In the study in r²SCAN, the last hole at a charge of +5 is bound hardly more deeply, if at all, than one that traps itself in the perfect crystal, which gains 0.59 eV with its self-interaction avoided. So it may belong or pass to the host, and that charge may not be stable. In such a compound of Ta and V, HSE06's gap may be too wide as well as too narrow, and the levels' depths err with it."]}, "run_times": {"this_property": ["Our DFT code, r²SCAN single point (35 atoms, 24 k-points): 26 s on 4 vCPUs (AMD EPYC).", "Our DFT code, HSE06 single point with band energies (35 atoms, 24 k-points, bands at 3 k-points): 5.2 min on 16 vCPUs (AMD EPYC).", "Our DFT code, r²SCAN single point with band energies (35 atoms, 40 k-points, bands at 4 k-points): 15 s on 16 vCPUs (AMD EPYC).", "Our DFT code, r²SCAN DFPT Γ-point phonons, permittivity and Born charges with their ground state (35 atoms, 24 k-points, further k-points of its own for the field's response): 2.6 min on 16 vCPUs (AMD EPYC).", "Our DFT code, r²SCAN DFPT Γ-point phonons with their ground state (35 atoms, 80 k-points): 4.8 min on 16 vCPUs (AMD EPYC).", "pydefect, finite-size charge corrections, 37 runs: 1 to 4 s each on 4 vCPUs, summing to 94 s.", "Its runs, timed or not, include those on the perfect crystal, and the semilocal search for the defect's structures."]}}